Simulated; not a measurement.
{"reaction": "[WOF₆]²⁻ + HF ⇌ [WF₇(OH)]²⁻", "what": "Exchange of hydroxide, oxide or water for HF, to give W(VI) with 7 × fluoride, at a net charge of −2", "ligand": {"name": "fluoride", "as_a_neutral_molecule": "HF", "SMILES_without_its_movable_protons,_and_with_its_donors_numbered": "[F-:1]"}, "about": "An equilibrium in water at 25 °C and infinite dilution, of the sort that decides what wet etches, cleans and polishes dissolve and keep in solution. A complex here has one central atom, and is given in its lowest form found, with whatever number of bound waters that has. Ions and ligands are crossed to fill series, so many of these species would really precipitate, polymerise or react further, or form too slowly to be seen, and none of that is considered.", "series": ["Exchange of hydroxide, oxide or water for HF, to give M(VI) with 7 × fluoride, at a net charge of −2", "Exchange of hydroxide, oxide or water for L, with a charge of 0, to give W(VI) with 7 × L, at a net charge of −2", "Exchange of hydroxide, oxide or water for HF, to give W(VI) with n × fluoride, at a net charge of −2", "Exchange of hydroxide, oxide or water for HF, to give W(VI) with 7 × fluoride, at a net charge of q"], "method": {"solvent": "There are two models of the water, both inside a continuum. The fuller one gives each solute 12 explicit outer waters, beyond any that are bound to its centre. The other has no outer waters. The continuum has no hydrogen bonds, and hydrates small or highly charged ions too weakly, so without outer waters a reaction that neutralises charge is often too favourable by many powers of ten.", "structures": "The learned potential OrbMol-v2, with a cheap continuum and corrections from DFT, searched the number of bound waters, the donors, the protons' places, the shape and the conformation. The lowest forms were then relaxed in B3LYP-D4 by PySCF, in C-PCM water with SMD's radii, with def2-SVP on H to F, def2-TZVP on heavier atoms (less the main groups' f functions), and diffuse functions on N, chalcogens and halogens. They were ranked by their free energy in ωB97M-V, the main method, less 8 kJ/mol for each bound water, which is our estimate of its gain from outer waters. The lowest was given outer waters, as were any close second and any likely form with one or two more bound waters, which may last only among outer ones. The lowest of those was then taken, by that method and the potential's vibrations, or by DFT's own where those were in doubt. It's used in every method. The model with no outer waters uses the form from which that cluster was begun, which needn't be its own lowest. Except under its clusters, a species is described below as it is with no outer waters.", "outer_waters": "The learned potential searched about 250 arrangements of the outer waters on that form, and B3LYP-D4 relaxed the whole of the likeliest cluster in which the solute keeps its protons and ligands. Its vibrations are from one-sided differences of DFT's forces, less the potential's estimate of their anharmonic error. A solute X has the chemical potential of X(H₂O)₁₂, less that of (H₂O)₁₂ at a twelfth of the liquid's concentration. One minimum so stands for the liquid's many arrangements. Bound waters may come off as it relaxes, which leaves more than 12 outer ones, and those further ones are subtracted at water's own chemical potential. The solute's conformation isn't searched again among the waters, so it may keep an inner hydrogen bond that they would really open. A free ligand, or an ion with only water's ligands, usually has the mean of two or three independent searches. Any CCSD(T) value with outer waters is ωB97M-V's, plus what CCSD(T) changes in the reaction without them, in which each proton is for this counted as H₃O⁺ less H₂O. There is none if a species has another form among the waters.", "free_energies": "All methods share the terms for nuclear motion: a rigid rotor with B3LYP-D4's unscaled harmonic vibrations, from differences of its forces, with Grimme's free-rotor entropy for modes under about 100 cm⁻¹. Small imaginary wavenumbers, which waters' nearly free turns often give, count as real. The terms include the spin's multiplicity and the symmetry number, which for a complex and its clusters is that of its donors on the nearest ideal polyhedron, halved if it's chiral and its ligand isn't. A linear complex has the whole molecule's, if that is larger. Other forms, conformers and orbital degeneracy aren't counted. Solutes are at 1 mol/L, and water is the pure liquid.", "stand_ins": "So it searched again, with a closed-shell element standing in for the centre, for the forms and outer waters of [WOF₆]²⁻, and for the forms and outer waters of [WF₇(OH)]²⁻. DFT relaxed both results with the real element, and the second was taken if it was clearly lower or a new form.", "energies": "Final energies are single points by PySCF, in the def2-TZVPD basis with density fitting, in SMD's continuum of water at 25 °C, with SMD18's radii for Br and I and at least 2 Å for each metal. Elements past Kr have def2's scalar-relativistic core potentials, and there is no other relativity, no spin–orbit coupling and no counterpoise correction. The second continuum is C-PCM, with 1.2 times the van der Waals radii (1.32 Å for H, and at least 2.4 Å for metals) and no surface tensions. The values in a vacuum are on the same structures. There most ions with two or more negative charges don't bind their last electrons, which only the basis holds in. CCSD(T) is a composite estimate of its basis limit in a vacuum, with ωB97M-V's solvation energy added: Hartree–Fock in quadruple zeta, MP2's correlation extrapolated from triple and quadruple zeta (both by PySCF), and Psi4's DLPNO-CCSD(T) less its local MP2 in triple zeta, with its normal cut-offs, but for a tight one on pairs and looser ones on triples. The bases are jun-cc-pV(n+d)Z for H, B to F and Al to Cl, cc-pwCVnZ for the d block, and aug-cc-pwCVnZ less its highest diffuse shell for the heavier p block, with core potentials from Cu on. The d block's outer cores and the heavier p block's d shells are correlated, and other cores are frozen. On 14 small reactions of ours, the local approximation was 0.014 eV (0.6% of their mean size) from canonical CCSD(T) on average, and at most 0.04 eV (3%), and bound every complex a little too weakly. The local approximation can err more for a metal's oxo ions than for other species. On seven such reactions it was within 0.04 eV of canonical CCSD(T) for four, and off by 1.0, 2.2 and 2.3 powers of ten for the rest, the last being for HMnO₄'s pKa with no outer waters, which it puts at −2.0 against the canonical −4.3 (about 50% off).", "water": "With outer waters, a water molecule's chemical potential is the step from (H₂O)₁₂ to (H₂O)₁₃, by the means of about 16 searches of each. Without them, it's that of one molecule in the continuum, at 55.34 mol/L.", "properties": "Charges, spins and Wiberg's bond orders are of ωB97M-V's orbitals in SMD, in intrinsic atomic orbitals that are built on the free atoms' Hartree–Fock orbitals. The frontier levels are that calculation's too, where the lowest empty one is often a diffuse state, and the dipole is about the centre of mass.", "tests": "Of 464 species that were searched again with twice the starts, 13 came out over 14 kJ/mol lower with outer waters, which is 2.5 powers of ten in a constant, and 13 as much higher. The largest fall was 25 kJ/mol. Of 925 searches of outer waters on ions that had several, 1 ended over 25 kJ/mol above their middle one, or the lower of two. Such a stray is left out, but wouldn't be noticed in a complex with a ligand, which nearly always has only one. In 189 reactions with no outer waters, ωB97M-V/def2-QZVPPD was 2.9 kJ/mol from the main method on average (4.2% of their free energies' mean size). In 189 reactions with no outer waters, ωB97M-V by Psi4 was 0.9 kJ/mol from the main method on average (1.3% of their free energies' mean size).", "runs": "The runs below include those on rival forms, whose warnings needn't apply to the forms that are used."}, "results": [{"model": "with 12 outer waters", "equation": "[WOF₆]²⁻ + HF ⇌ [WF₇(OH)]²⁻", "known_error": "We found too few measured constants of this sort to check it. As a rough guide, this is the check of our binding constants. Against 553 binding constants that were measured, or follow from measured constants, ωB97M-V's values with 12 outer waters were 2.5 powers of ten off on average (50% of their mean size), with a mean error of +1.8.", "scatter": "Independent searches of one solute's outer waters scatter by about 6 kJ/mol, which here is a standard deviation of about 1.5 in the value.", "log₁₀ K of exchange": {"ωB97M-V": -14.5, "PBE0-D3(BJ)": -16.1, "r²SCAN-D4": -13.1}}, {"model": "with no outer waters", "equation": "[WOF₆]²⁻ + HF ⇌ [WF₇(OH)]²⁻", "known_error": "We found too few measured constants of this sort to check it. As a rough guide, this is the check of our binding constants. Against 553 binding constants that were measured, or follow from measured constants, ωB97M-V's values with no outer waters were 9.3 powers of ten off on average (185% of their mean size), with a mean error of +9.3.", "log₁₀ K of exchange": {"ωB97M-V": -15.8, "PBE0-D3(BJ)": -16.6, "r²SCAN-D4": -13.0, "LC-ωPBE-D3(BJ)": -17.0}, "in_another_continuum": {"ωB97M-V in C-PCM": -16.4}}], "free_energy's_parts_kJ_per_mol": {"ωB97M-V energy in a vacuum": 35.5, "ωB97M-V SMD solvation": 13.5, "B3LYP-D4 nuclear motion, with spin and symmetry": 41.1, "total with no outer waters": 90.1, "ωB97M-V change to the model with outer waters": -7.5, "total with 12 outer waters": 82.6}, "species": [{"species": "[WOF₆]²⁻", "spin": "singlet", "coordination_number": 7, "shape": "pentagonal bipyramidal", "opposite_each_other": ["F and O"], "bonds_to_the_centre": [{"donor": "F", "B3LYP-D4_lengths_Å": [1.976, 1.977, 1.977, 1.977, 1.977, 2.008], "ωB97M-V_bond_orders": [0.56, 0.56, 0.56, 0.56, 0.56, 0.46]}, {"donor": "O", "B3LYP-D4_lengths_Å": [1.726], "ωB97M-V_bond_orders": [1.75]}], "ωB97M-V_charges_e": {"W": 2.35, "F, on average": -0.61, "O": -0.68}, "ωB97M-V_levels_eV": {"highest filled": -11.242, "lowest empty": 0.818}, "ωB97M-V_dipole_D": 1.23, "ωB97M-V_SMD_solvation_energy_kJ_per_mol": -826.1, "CCSD_T1_diagnostic": 0.0198, "B3LYP-D4_zero_point_energy_kJ_per_mol": 40.7, "symmetry_number": 5, "searched": {"relaxations by the learned potential": 704, "constitutions ranked by DFT": 7, "forms that DFT began to relax": 9}, "its_clusters_with_outer_waters": [{"hydrogen_bonds_given_to_the_outer_waters": 0, "hydrogen_bonds_taken_from_them": 8, "ωB97M-V_charge_on_them_e": -0.34, "B3LYP-D4_bonds_to_the_centre_Å": {"F": [1.946, 1.947, 1.971, 2.0, 2.029, 2.037], "O": [1.711]}, "ωB97M-V_chemical_potential_less_that_with_no_outer_waters_kJ_per_mol": -1.7}]}, {"species": "HF", "spin": "singlet", "most_positive_proton": {"on": "F", "ωB97M-V_charge_e": 0.511, "B3LYP-D4_bond_length_Å": 0.936}, "ωB97M-V_most_negative_donor's_charge_e": -0.51, "ωB97M-V_levels_eV": {"highest filled": -14.327, "lowest empty": 2.126}, "ωB97M-V_dipole_D": 2.17, "ωB97M-V_SMD_solvation_energy_kJ_per_mol": -17.9, "CCSD_T1_diagnostic": 0.01, "B3LYP-D4_zero_point_energy_kJ_per_mol": 23.4, "symmetry_number": 1, "searched": {"relaxations by the learned potential": 88, "constitutions ranked by DFT": 1, "forms that DFT began to relax": 1}, "its_clusters_with_outer_waters": [{"hydrogen_bonds_given_to_the_outer_waters": 1, "hydrogen_bonds_taken_from_them": 2, "ωB97M-V_charge_on_them_e": 0.17, "ωB97M-V_chemical_potential_less_that_with_no_outer_waters_kJ_per_mol": -12.1}, {"hydrogen_bonds_given_to_the_outer_waters": 1, "hydrogen_bonds_taken_from_them": 1, "ωB97M-V_charge_on_them_e": 0.16, "ωB97M-V_chemical_potential_less_that_with_no_outer_waters_kJ_per_mol": -9.1}, {"hydrogen_bonds_given_to_the_outer_waters": 1, "hydrogen_bonds_taken_from_them": 2, "ωB97M-V_charge_on_them_e": 0.17, "ωB97M-V_chemical_potential_less_that_with_no_outer_waters_kJ_per_mol": -8.6}]}, {"species": "[WF₇(OH)]²⁻", "spin": "singlet", "coordination_number": 8, "shape": "dodecahedral", "bonds_to_the_centre": [{"donor": "F", "B3LYP-D4_lengths_Å": [1.943, 1.943, 1.948, 1.992, 2.012, 2.012, 2.013], "ωB97M-V_bond_orders": [0.63, 0.63, 0.62, 0.56, 0.54, 0.54, 0.54]}, {"donor": "OH", "B3LYP-D4_lengths_Å": [1.946], "ωB97M-V_bond_orders": [0.87]}], "ωB97M-V_charges_e": {"W": 2.48, "F, on average": -0.58, "OH": -0.39}, "most_positive_proton": {"on": "O", "ωB97M-V_charge_e": 0.397, "B3LYP-D4_bond_length_Å": 0.972}, "ωB97M-V_levels_eV": {"highest filled": -11.093, "lowest empty": -0.336}, "ωB97M-V_dipole_D": 2.74, "ωB97M-V_SMD_solvation_energy_kJ_per_mol": -830.6, "CCSD_T1_diagnostic": 0.0194, "B3LYP-D4_zero_point_energy_kJ_per_mol": 77.2, "symmetry_number": 1, "searched": {"relaxations by the learned potential": 880, "constitutions ranked by DFT": 11, "forms that DFT began to relax": 15}, "B3LYP-D4_harmonic_wavenumbers_cm⁻¹": "17 142 176 238 272 298 301 320 343 356 356 381 396 443 452 465 490 512 520 544 556 640 946 3753", "B3LYP-D4_atoms_Å": "W 0.000 0.000 0.000; F 1.739 0.126 0.858; F -0.456 0.096 1.937; F 0.157 1.924 0.571; F -0.984 -0.837 -1.543; F 0.517 1.061 -1.549; F -1.825 0.667 -0.004; F 1.299 -1.158 -1.009; O -0.408 -1.789 0.648; H -0.327 -2.420 -0.086", "its_clusters_with_outer_waters": [{"hydrogen_bonds_given_to_the_outer_waters": 1, "hydrogen_bonds_taken_from_them": 7, "ωB97M-V_charge_on_them_e": -0.27, "B3LYP-D4_bonds_to_the_centre_Å": {"F": [1.92, 1.921, 1.941, 1.999, 2.039, 2.046, 2.064], "OH": [1.894]}, "ωB97M-V_chemical_potential_less_that_with_no_outer_waters_kJ_per_mol": -19.0}], "the_first_cluster's_B3LYP-D4_atoms_Å": "W 0.000 0.000 0.000; F 1.722 -0.560 0.643; F -0.345 -0.349 1.938; F 0.697 1.587 1.075; F -1.201 0.003 -1.679; F 0.770 1.291 -1.228; F -1.549 1.079 0.350; F 0.908 -1.097 -1.469; O -0.885 -1.670 0.130; H -1.007 -2.165 -0.724; O 3.127 -0.195 -2.792; H 2.756 0.477 -3.412; H 2.341 -0.524 -2.309; O -0.401 -0.045 -4.274; H -0.130 -0.954 -4.474; H -0.625 -0.059 -3.318; O 4.625 0.892 -0.804; H 4.098 0.523 -1.561; H 5.397 1.310 -1.214; O 3.121 2.740 0.581; H 2.245 2.322 0.729; H 3.651 2.060 0.100; O -2.922 -0.741 2.904; H -2.029 -0.602 2.535; H -3.534 -0.507 2.170; O -4.683 -0.039 0.842; H -5.569 -0.412 0.964; H -4.368 -0.402 -0.023; O 2.957 4.763 -1.230; H 3.829 4.799 -1.651; H 3.032 4.040 -0.550; O -3.721 -0.978 -1.560; H -3.628 -1.942 -1.518; H -2.798 -0.644 -1.608; O 1.003 3.584 -2.777; H 0.742 2.876 -2.159; H 1.726 4.054 -2.295; O 1.825 1.581 -4.502; H 1.011 1.021 -4.476; H 1.599 2.369 -3.950; O -0.865 -3.035 -2.239; H -0.106 -2.444 -2.405; H -1.539 -2.754 -2.878; O 2.610 2.248 -7.045; H 3.569 2.114 -7.056; H 2.335 2.009 -6.126"}], "run_times": ["a search by a learned potential (OrbMol-v2, with a cheap continuum), with single points by B3LYP-D4 in C-PCM water in PySCF, 3 runs (2 to 11 atoms): 18 to 82 s each on 8 vCPUs (AMD EPYC).", "relaxation of the likeliest forms by B3LYP-D4 in C-PCM water, in PySCF, 4 runs (2 to 8 atoms): 16 to 210 s each on 4 vCPUs (AMD EPYC).", "a search by a learned potential (OrbMol-v2, with a cheap continuum), with single points and forces by B3LYP-D4 in C-PCM water in PySCF (11 atoms): 104 s on 8 vCPUs (AMD EPYC).", "a search by a learned potential (OrbMol-v2, with a cheap continuum and a closed-shell stand-in for the centre), with single points by B3LYP-D4 in C-PCM water in PySCF (11 atoms): 45 s on 8 vCPUs (AMD EPYC).", "a search by a learned potential (OrbMol-v2, with a cheap continuum and a closed-shell stand-in for the centre), with single points and forces by B3LYP-D4 in C-PCM water in PySCF (11 atoms): 77 s on 8 vCPUs (AMD EPYC).", "vibrations by B3LYP-D4 in C-PCM water, in PySCF, 4 runs (2 to 10 atoms): 5 to 240 s each on 4 vCPUs (AMD EPYC).", "def2-TZVPD single points in PySCF, in four functionals in SMD water, and in ωB97M-V also in C-PCM and a vacuum, 6 runs (2 to 10 atoms): 9 to 312 s each on 4 vCPUs (AMD EPYC, Intel Xeon).", "a search of outer waters by a learned potential (OrbMol-v2, with a cheap continuum), 5 runs (38 to 46 atoms): 374 to 985 s each on 32 vCPUs (AMD EPYC, Intel Xeon).", "relaxation with outer waters by B3LYP-D4 in C-PCM water, in PySCF, 7 runs (38 to 46 atoms): 313 to 1,344 s each on 16 vCPUs (AMD EPYC, Intel Xeon).", "a search of outer waters by a learned potential (OrbMol-v2, with a cheap continuum), with a closed-shell stand-in for the centre, 2 runs (44 to 46 atoms): 926 to 1,357 s each on 32 vCPUs (AMD EPYC).", "vibrations with outer waters by B3LYP-D4 in C-PCM water, in PySCF, 7 runs (38 to 46 atoms): 856 to 1,501 s each on 32 vCPUs (AMD EPYC, Intel Xeon).", "def2-TZVPD single points in PySCF, in three functionals in SMD water, 2 runs (44 to 46 atoms): 897 to 1,597 s each on 16 vCPUs (Intel Xeon).", "def2-TZVPD single points in PySCF, in three functionals in SMD water, 3 runs (38 atoms): 551 to 857 s each on 8 vCPUs (AMD EPYC, Intel Xeon).", "a search by a learned potential (OrbMol-v2, with a cheap continuum), with single points by B3LYP-D4 in C-PCM water in PySCF (13 atoms): 91 s on 16 vCPUs (AMD EPYC).", "relaxation of the likeliest forms by B3LYP-D4 in C-PCM water, in PySCF, 2 runs (10 atoms): 205 to 286 s each on 8 vCPUs (AMD EPYC).", "a search by a learned potential (OrbMol-v2, with a cheap continuum), with single points and forces by B3LYP-D4 in C-PCM water in PySCF (13 atoms): 78 s on 16 vCPUs (AMD EPYC).", "a search by a learned potential (OrbMol-v2, with a cheap continuum and a closed-shell stand-in for the centre), with single points by B3LYP-D4 in C-PCM water in PySCF (13 atoms): 90 s on 16 vCPUs (AMD EPYC).", "a search by a learned potential (OrbMol-v2, with a cheap continuum and a closed-shell stand-in for the centre), with single points and forces by B3LYP-D4 in C-PCM water in PySCF (13 atoms): 86 s on 16 vCPUs (AMD EPYC)."]}